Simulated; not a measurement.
{"formula": "CaAgTaS4", "space_group": "Cmcm", "property": "effective masses", "method": {"name": "r²SCAN+rVV10 without spin–orbit coupling or phonons, as the bare bands' conductivity masses, averaged over each edge's carriers at 300 K", "program": "The DFT code and BoltzTraP2 26.3.1", "known_error": "In our tests against HSE06 with spin–orbit coupling, r²SCAN's mean masses were 8% off for the electrons of 12 semiconductors and 13% off for the holes of nine, which were mostly too light."}, "notes": ["A carrier's mass is the harmonic mean over directions.", "The distance to the next band is the least at one k-point, among the states within 0.1 eV of the edge.", "Coordinates of k are in the reciprocal axes of the conventional cell.", "The remaining notes are on the crystal's structure and ground state.", "r²SCAN+rVV10 puts Cu's and Ag's filled d levels too high, so such a compound's gap is typically 0.6 to 1.1 eV too narrow, and can close."], "structure": {"cell": {"a": 7.614, "b": 11.289, "c": 8.081}, "sites": [["Ag", "4c", 0, 0.3631, 0.25], ["Ca", "4a", 0, 0, 0], ["Ta", "4c", 0, 0.6385, 0.25], ["S", "8f", 0, 0.2487, 0.521], ["S", "8g", 0.2473, 0.5191, 0.25]], "relaxed_in": "r²SCAN+rVV10", "starting_structure": "a calculated one from the Alexandria database"}, "values": {"electron_mass_mₑ": 1.6, "electron_masses_by_direction_mₑ": {"along c": 0.91, "along b": 1.7, "along a": 7.6}, "electron_density_of_states_mass_mₑ": 3.1, "effective_density_of_conduction_states_at_300_K_per_cm3": 1.4e+20, "conduction_bottom_at": "near k = (0, 0.41, 0)", "distance_to_the_next_conduction_band_eV": 0.02, "hole_mass_mₑ": 1.4, "hole_masses_by_direction_mₑ": {"along a": 1.2, "along b": 1.3, "along c": 1.8}, "hole_density_of_states_mass_mₑ": 1.4, "effective_density_of_valence_states_at_300_K_per_cm3": 4e+19, "valence_top_at": "Γ", "distance_to_the_next_valence_band_eV": 0.47}, "ground_state": {"method": "r²SCAN+rVV10", "program": "dft", "energy_above_hull_meV_per_atom": 78, "magnetic_order": "none"}, "run_times": {"this_property": ["r²SCAN+rVV10 single point with band energies, 5 runs (14 atoms, 36 k-points): from 8 s (bands at 36 k-points) to 21 s (bands at 320 k-points) on 16 vCPUs (AMD EPYC), summing to 73 s.", "r²SCAN+rVV10 single point with band energies, 2 runs (14 atoms, 36 k-points): 10 s (bands at 6 k-points) and 11 s (bands at 1 k-point) on 4 vCPUs (AMD EPYC).", "BoltzTraP2, band interpolation and Boltzmann transport (14 atoms, 5 bands, 463 irreducible k-points): 15 s on 4 vCPUs (AMD EPYC).", "Together these used 22 vCPU-minutes."]}}